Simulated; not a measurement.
{"formula": "Ta2VRu", "space_group": "P4/mmm", "property": "plasma frequency and Fermi velocity", "method": {"name": "r²SCAN", "program": "The DFT code and BoltzTraP2 26.3.1", "known_error": "In our tests on 28 metals, its plasma frequencies missed the measured ones by 13% in the median and were mostly too high, most of all in the magnets Fe and FeSn, at 1.7 and 2.6 times the measured."}, "notes": ["BoltzTraP2 interpolated the bands from 726 irreducible k-points. The sums over the Fermi surface are at 300 K, without spin–orbit coupling. The plasma frequency is Drude's, unscreened. All electrons are taken to have one mean free path λ, which isn't calculated. Correlations that make electrons heavier are left out."], "values": {"plasma_frequency_eV": 5.04, "rms_fermi_velocity_1e5_m_per_s": 5.99, "resistivity_times_mean_free_path_1e-16_ohm_m2": 12.1, "lowest_plasma_frequency_eV": 4.32, "highest_plasma_frequency_eV": 5.37, "resistivity_times_mean_free_path_along_best_axis_1e-16_ohm_m2": 10.6, "resistivity_times_mean_free_path_along_worst_axis_1e-16_ohm_m2": 16.6}, "structure": {"cell": {"a": 3.13, "c": 6.359}, "sites": [["Ta", "2g", 0, 0, 0.2461], ["V", "1c", 0.5, 0.5, 0], ["Ru", "1d", 0.5, 0.5, 0.5]], "relaxed_in": "r²SCAN", "starting_structure": "a calculated one from the Open Quantum Materials Database"}, "ground_state": {"method": "r²SCAN", "program": "dft", "energy_above_hull_meV_per_atom": 0, "magnetic_order": "none"}, "notes_on_the_results": {"notes": ["The plasma frequency is 5.37 eV in the ab plane and 4.32 along c, with a root mean square of 5.04. On their own k-mesh, these sums have 0.42 states per eV and atom at the Fermi level.", "The resistivity times λ is 10.6 × 10⁻¹⁶ Ω m² in the ab plane and 16.6 along c, with a harmonic mean of 12.1.", "The remaining notes are on the crystal's structure and ground state.", "An estimate puts this formula's other structure higher. It rests on a stored DFT result in the DFT code's r²SCAN+rVV10, shifted by a fit to the scale of the DFT code's r²SCAN. Only the shift depends on a structure that a learned potential relaxed."]}, "run_times": {"this_property": ["r²SCAN single point with band energies, 5 runs (4 atoms, 726 k-points): from 9 s (bands at 126 k-points) to 14 s (bands at 726 k-points) on 4 vCPUs (AMD EPYC), summing to 55 s.", "BoltzTraP2, band interpolation and Boltzmann transport, 3 runs (4 atoms, 4 bands): from 5 s (126 irreducible k-points) to 7 s (726 irreducible k-points) on 4 vCPUs (Intel Xeon), summing to 18 s.", "Together these used 4.9 vCPU-minutes."]}}